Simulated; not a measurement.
{"formula": "ZrPt9Sb2", "space_group": "P4/mmm", "property": "optical response and colour of a metal", "method": {"name": "r²SCAN", "program": "dft", "known_error": "In our tests on 21 metals, its reflectance near 633 nm missed the measured one by 4 percentage points in the median, but by 19 to 28 in copper, TiN and AuAl₂, and in an earlier test by 38 in VN."}, "notes": ["The spectrum is that of independent particles, without local fields or spin–orbit coupling. The free electrons' damping isn't calculated, but taken as 0.1 eV. The transitions between bands are smeared by 0.1 eV, and their lifetimes, which would smooth peaks and dips, are left out.", "A reflectance is a flat surface's at normal incidence, and the colour is that of its mirror reflection in daylight. They and ε are means over polarisations. The film is free-standing and has that mean ε, and the sunlight is AM1.5G. The sphere is far smaller than the wavelength, and a value for a range is a mean over photon energy. The dip is the lowest clear local minimum from 390 to 750 nm, and its place is only rough.", "The lowest plasmon is taken as the first energy at which ε₁ rises through zero with an ε₂ under 2, or under 5 if that zero is sharp. The strongest peak of energy loss can lie far higher. Over 8 eV ε₁ often grazes zero, so the plasmon can be many eV wide, and another zero could have counted. Its energy hasn't been tested against measurement."], "values": {"unscreened_plasma_energy_of_free_electrons_eV": 2.94, "least_unscreened_plasma_energy_over_polarisations_eV": 2.33, "polarisation_of_plasmon_and_onset": "across c", "lowest_plasmon_eV": 13.23, "interband_onset_eV": null, "reflectance_percent": {"450 nm": 60, "550 nm": 60, "633 nm": 56, "650 nm": 55}, "permittivity_at_633_nm": {"ε1": 14, "ε2": 30}, "dip_in_reflectance": {"wavelength_nm": 660, "reflectance_percent": 55}, "interband_ε2": {"0.5 eV": 40, "0.75 eV": 25, "1 eV": 34, "1.25 eV": 39, "1.5 eV": 33, "2 eV": 31, "3 eV": 20, "5 eV": 10}, "colour_CIELAB": {"L*": 81, "a*": -2, "b*": -1, "C*": 2}, "sunlight_absorbed_by_an_opaque_piece_percent": 42, "daylight_through_a_10_nm_film_percent": 12, "width_of_hyperbolic_range_eV": 0.0, "absorption_of_a_small_sphere_in_water_um2_per_um3": {"400 to 700 nm": 9.3, "700 to 1350 nm": 3.2}, "mean_interband_ε2_from_800_to_2500_nm": 33}, "structure": {"cell": {"a": 3.957, "c": 12.891}, "sites": [["Zr", "1a", 0, 0, 0], ["Pt", "1c", 0.5, 0.5, 0], ["Pt", "2e", 0, 0.5, 0.5], ["Pt", "2h", 0.5, 0.5, 0.3087], ["Pt", "4i", 0, 0.5, 0.1542], ["Sb", "2g", 0, 0, 0.3451]], "relaxed_in": "r²SCAN", "starting_structure": "a calculated one from the Alexandria database"}, "ground_state": {"method": "r²SCAN", "program": "dft", "energy_above_hull_meV_per_atom": 102, "magnetic_order": "none"}, "notes_on_the_results": {"notes": ["The free electrons' plasma energy is 2.94 eV (3.2 across c and 2.3 along c). The plasmon is given for light polarised across c, where the crystal conducts best. That polarisation's ε₁ first rises through zero at 0.62 eV, but with an ε₂ of 28 that is too damped to count as a plasmon. The lowest zero that is sharp, or has little loss, is the plasmon at 13.23 eV.", "Up to 8 eV, the mean ε₂ of the transitions between bands has a local peak of 39 at 1.2 eV. For light polarised across c, the ε₂ of the transitions between bands is already over 1 at 0.3 eV, the lowest energy that is looked at, so no onset is given. A clear window, in which it stays under 1 just above the plasmon, is looked for only where the plasmon lies under 5 eV.", "At 633 nm, depending on the polarisation, it reflects 57% across c and 54% along c, a contrast of 3 points.", "The absorption of a small sphere of it in water has no strong, clear peak between 0.5 and 5 eV, but rises to 52 μm² per μm³ by 5 eV. The sphere's plasmon needs ε₁ near −3.5 and a small ε₂.", "From 2.42 eV to 2.92 eV, ε₁ is negative for one polarisation and positive for another, and that is the widest of several such stretches. But to count as hyperbolic it has to be larger in size than ε₂ in both, and no such range is 0.05 eV wide. Within that stretch it comes nearest at 2.76 eV, where ε is −7.6 + 24i across c and 3.5 + 23i along c."]}, "run_times": {"this_property": ["r²SCAN single point with independent-particle optics (12 atoms, 288 k-points, 215 bands, k·p interpolation between the k-points): 3.2 min on 4 vCPUs (AMD EPYC)."]}}